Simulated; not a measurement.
{"material": "amorphous Al₀.₈In₀.₂O₁.₅ on 4H-SiC", "family": "amorphous insulators on GaN and silicon carbide", "design": {"channel": "4H-SiC", "host": "Al", "guest": "In", "share": 0.2, "nitrogen": 0}, "what": "one periodic stack of amorphous Al₀.₈In₀.₂O₁.₅ and 4H-SiC(0001), with two interfaces", "formula": "Al37In9C120H24O81Si120", "method": "Quenched from the melt with the learned potential PET-MAD, and partly relaxed in r²SCAN with the channel's inner planes held. The barriers use this stack's line-up, HSE06 edges for the channel, and dielectric-dependent PBE0 edges for the vibrating glass. The channel is two mirrored halves, whose backs are capped with hydrogen and face each other across a gap.", "check_against_measurements": {"summary": "Barriers for holes were compared with 18 photoemission values from three groups, mostly of simple oxides on GaN. A change of insulator within one group's values was 0.63 eV off, against 1.03 eV for predicting no change, but among the metal oxides alone it was hardly better than predicting no change. Barriers for electrons failed the same check (1.6 eV off, no better than no change), and oxynitrides, the interface's own dipole and the other properties are unchecked.", "properties": {"barrier for holes": {"bar": "missed, with an error in a change of 0.63 eV, where 0.5 was allowed and predicting no change gives 1.03", "least_change_taken_as_resolved": "0.65 eV"}}, "failed": {"barrier for electrons": "an error in a change of 1.63 eV, against a bar of 0.50 and 1.60 for predicting no change"}}, "known_limit": "Against 12 measured cases on GaN and SiC, ten of this method's conduction edges were within about 0.8 eV, as often high as low. MgO's was about 3 eV too low, and that of an oxide of Al and Ti 1.5 eV too high. So a change in the barrier for electrons between insulators was no better than predicting none.", "caveats": ["By our own rule, a cell is partly crystallised if its cations' strongest Bragg peak is over half a perfect crystal's. Glassy ones have 0.15 to 0.4 of it, and some lie between.", "The hybrid's gaps of these glasses can miss those of real films by about 2 eV either way. Silica's is 9.9 eV against a measured 8.9 (Afanas'ev and Stesmans, 2000), and MgO's barriers on GaN are 2.3 eV for holes and 0.1 for electrons, against a measured 1.2 and 2.8 (Supardan and colleagues, 2019)."], "against_photoemission": "This very pair wasn't compared. In the check's Al₂O₃ on 4H-SiC, the insulator's conduction edge over the channel's valence edge is 0.82 eV below one group's measured value, and the barrier for holes is 0.71 eV above one group's measured value. This design may miss by another amount.", "quench_ps": 14.1, "partly_crystallised": false, "strongest_bragg_peak_of_the_cations": 0.248, "barriers_ev": {"electrons": -0.185, "holes": 2.622}, "r2scan_gap_at_one_k_point_ev": 0.064, "largest_force_left_ev_angstrom": 0.031, "structure_from_learned_potential": {"lattice_angstrom": [[9.228, 5.328, 0.0], [-9.228, 5.328, 0.0], [0.0, 0.0, 44.758]], "sites_fractional": [["Si", 0.0025, 0.5044, 0.6134], ["Si", 0.1662, 0.8316, 0.6124], ["Si", 0.0034, 0.0065, 0.6125], ["Si", 0.1684, 0.3359, 0.6124], ["Si", 0.335, 0.6668, 0.6114], ["Si", 0.3337, 0.1692, 0.6118], ["Si", 0.4979, 0.5016, 0.6125], ["Si", 0.6636, 0.8348, 0.6126], ["Si", 0.4997, 0.9975, 0.6131], ["Si", 0.6661, 0.3343, 0.6129], ["Si", 0.8338, 0.6678, 0.6123], ["Si", 0.8319, 0.1667, 0.613], ["C", 0.1678, 0.6672, 0.5977], ["C", 0.3335, 0.0008, 0.5986], ["C", 0.1684, 0.1698, 0.5974], ["C", 0.3329, 0.5009, 0.5972], ["C", 0.4992, 0.8337, 0.5972], ["C", 0.5006, 0.3356, 0.5981], ["C", 0.666, 0.6682, 0.5985], ["C", 0.8331, 0.0003, 0.5984], ["C", 0.6652, 0.1664, 0.5986], ["C", 0.8342, 0.5006, 0.5983], ["C", 0.0013, 0.8366, 0.5986], ["C", 0.9997, 0.335, 0.599], ["Si", 0.1666, 0.6665, 0.5561], ["Si", 0.3335, 0.0, 0.5565], ["Si", 0.1669, 0.1672, 0.556], ["Si", 0.3332, 0.5, 0.5559], ["Si", 0.4999, 0.8335, 0.5559], ["Si", 0.5002, 0.3338, 0.5563], ["Si", 0.6664, 0.667, 0.5565], ["Si", 0.8332, 0.9999, 0.5565], ["Si", 0.6663, 0.1665, 0.5566], ["Si", 0.8335, 0.4997, 0.5565], ["Si", 0.0003, 0.8341, 0.5565], ["Si", 0.9997, 0.3337, 0.5567], ["C", 0.1667, 0.5, 0.5421], ["C", 0.3333, 0.8333, 0.5421], ["C", 0.1667, 1.0, 0.5421], ["C", 0.3333, 0.3333, 0.5421], ["C", 0.5, 0.6667, 0.5421], ["C", 0.5, 0.1667, 0.5421], ["C", 0.6667, 0.5, 0.5421], ["C", 0.8333, 0.8333, 0.5421], ["C", 0.6667, 1.0, 0.5421], ["C", 0.8333, 0.3333, 0.5421], ["C", 0.0, 0.6667, 0.5421], ["C", 0.0, 0.1667, 0.5421], ["Si", 0.1667, 0.5, 0.4998], ["Si", 0.3333, 0.8333, 0.4998], ["Si", 0.1667, 1.0, 0.4998], ["Si", 0.3333, 0.3333, 0.4998], ["Si", 0.5, 0.6667, 0.4998], ["Si", 0.5, 0.1667, 0.4998], ["Si", 0.6667, 0.5, 0.4998], ["Si", 0.8333, 0.8333, 0.4998], ["Si", 0.6667, 1.0, 0.4998], ["Si", 0.8333, 0.3333, 0.4998], ["Si", 0.0, 0.6667, 0.4998], ["Si", 0.0, 0.1667, 0.4998], ["C", 0.1667, 0.6667, 0.4857], ["C", 0.3333, 0.0, 0.4857], ["C", 0.1667, 0.1667, 0.4857], ["C", 0.3333, 0.5, 0.4857], ["C", 0.5, 0.8333, 0.4857], ["C", 0.5, 0.3333, 0.4857], ["C", 0.6667, 0.6667, 0.4857], ["C", 0.8333, 0.0, 0.4857], ["C", 0.6667, 0.1667, 0.4857], ["C", 0.8333, 0.5, 0.4857], ["C", 0.0, 0.8333, 0.4857], ["C", 0.0, 0.3333, 0.4857], ["Si", 0.1667, 0.6667, 0.4435], ["Si", 0.3333, 0.0, 0.4435], ["Si", 0.1667, 0.1667, 0.4435], ["Si", 0.3333, 0.5, 0.4435], ["Si", 0.5, 0.8333, 0.4435], ["Si", 0.5, 0.3333, 0.4435], ["Si", 0.6667, 0.6667, 0.4435], ["Si", 0.8333, 0.0, 0.4435], ["Si", 0.6667, 0.1667, 0.4435], ["Si", 0.8333, 0.5, 0.4435], ["Si", 0.0, 0.8333, 0.4435], ["Si", 0.0, 0.3333, 0.4435], ["C", 1.0, 0.5, 0.4296], ["C", 0.1667, 0.8333, 0.4296], ["C", 0.0, 0.0, 0.4296], ["C", 0.1667, 0.3333, 0.4296], ["C", 0.3333, 0.6667, 0.4296], ["C", 0.3333, 0.1667, 0.4296], ["C", 0.5, 0.5, 0.4296], ["C", 0.6667, 0.8333, 0.4296], ["C", 0.5, 1.0, 0.4296], ["C", 0.6667, 0.3333, 0.4296], ["C", 0.8333, 0.6667, 0.4296], ["C", 0.8333, 0.1667, 0.4296], ["Si", 1.0, 0.5, 0.3873], ["Si", 0.1667, 0.8333, 0.3873], ["Si", 0.0, 0.0, 0.3873], ["Si", 0.1667, 0.3333, 0.3873], ["Si", 0.3333, 0.6667, 0.3873], ["Si", 0.3333, 0.1667, 0.3873], ["Si", 0.5, 0.5, 0.3873], ["Si", 0.6667, 0.8333, 0.3873], ["Si", 0.5, 1.0, 0.3873], ["Si", 0.6667, 0.3333, 0.3873], ["Si", 0.8333, 0.6667, 0.3873], ["Si", 0.8333, 0.1667, 0.3873], ["C", 0.1667, 0.6667, 0.3732], ["C", 0.3333, 0.0, 0.3732], ["C", 0.1667, 0.1667, 0.3732], ["C", 0.3333, 0.5, 0.3732], ["C", 0.5, 0.8333, 0.3732], ["C", 0.5, 0.3333, 0.3732], ["C", 0.6667, 0.6667, 0.3732], ["C", 0.8333, 0.0, 0.3732], ["C", 0.6667, 0.1667, 0.3732], ["C", 0.8333, 0.5, 0.3732], ["C", 0.0, 0.8333, 0.3732], ["C", 0.0, 0.3333, 0.3732], ["H", 0.1667, 0.6667, 0.3493], ["H", 0.3333, 0.0, 0.3493], ["H", 0.1667, 0.1667, 0.3493], ["H", 0.3333, 0.5, 0.3493], ["H", 0.5, 0.8333, 0.3493], ["H", 0.5, 0.3333, 0.3493], ["H", 0.6667, 0.6667, 0.3493], ["H", 0.8333, 0.0, 0.3493], ["H", 0.6667, 0.1667, 0.3493], ["H", 0.8333, 0.5, 0.3493], ["H", 0.0, 0.8333, 0.3493], ["H", 0.0, 0.3333, 0.3493], ["Si", 0.0008, 0.5005, 0.9998], ["Si", 0.1683, 0.8319, 0.9999], ["Si", 0.0026, 0.0004, 0.9979], ["Si", 0.1608, 0.3302, 0.9981], ["Si", 0.3332, 0.6689, 1.0], ["Si", 0.3288, 0.1624, 0.9994], ["Si", 0.4999, 0.5044, 0.9991], ["Si", 0.6666, 0.837, 0.9998], ["Si", 0.4982, 0.0009, 0.0014], ["Si", 0.6624, 0.3338, 0.9988], ["Si", 0.8325, 0.6674, 0.9977], ["Si", 0.8339, 0.1669, 0.0003], ["C", 0.1675, 0.6665, 0.0145], ["C", 0.3327, 0.9998, 0.015], ["C", 0.1654, 0.1664, 0.0136], ["C", 0.3312, 0.4997, 0.0124], ["C", 0.5, 0.8347, 0.0147], ["C", 0.4966, 0.3345, 0.013], ["C", 0.6666, 0.6691, 0.0132], ["C", 0.8349, 0.9995, 0.0136], ["C", 0.666, 0.1687, 0.0135], ["C", 0.8308, 0.4999, 0.0128], ["C", 0.9999, 0.8325, 0.0127], ["C", 0.9984, 0.3331, 0.0144], ["Si", 0.167, 0.6667, 0.0563], ["Si", 0.333, 0.9999, 0.0565], ["Si", 0.1663, 0.1665, 0.0557], ["Si", 0.3327, 0.4995, 0.0555], ["Si", 0.4999, 0.8335, 0.0565], ["Si", 0.4992, 0.3337, 0.0557], ["Si", 0.6669, 0.6672, 0.0558], ["Si", 0.8341, 0.9997, 0.0559], ["Si", 0.6668, 0.1676, 0.0561], ["Si", 0.8327, 0.5, 0.0555], ["Si", 0.9998, 0.8332, 0.0554], ["Si", 0.9998, 0.3332, 0.0561], ["C", 0.1667, 0.5, 0.0702], ["C", 0.3333, 0.8333, 0.0702], ["C", 0.1667, 1.0, 0.0702], ["C", 0.3333, 0.3333, 0.0702], ["C", 0.5, 0.6667, 0.0702], ["C", 0.5, 0.1667, 0.0702], ["C", 0.6667, 0.5, 0.0702], ["C", 0.8333, 0.8333, 0.0702], ["C", 0.6667, 1.0, 0.0702], ["C", 0.8333, 0.3333, 0.0702], ["C", 0.0, 0.6667, 0.0702], ["C", 0.0, 0.1667, 0.0702], ["Si", 0.1667, 0.5, 0.1125], ["Si", 0.3333, 0.8333, 0.1125], ["Si", 0.1667, 1.0, 0.1125], ["Si", 0.3333, 0.3333, 0.1125], ["Si", 0.5, 0.6667, 0.1125], ["Si", 0.5, 0.1667, 0.1125], ["Si", 0.6667, 0.5, 0.1125], ["Si", 0.8333, 0.8333, 0.1125], ["Si", 0.6667, 1.0, 0.1125], ["Si", 0.8333, 0.3333, 0.1125], ["Si", 0.0, 0.6667, 0.1125], ["Si", 0.0, 0.1667, 0.1125], ["C", 0.1667, 0.6667, 0.1266], ["C", 0.3333, 0.0, 0.1266], ["C", 0.1667, 0.1667, 0.1266], ["C", 0.3333, 0.5, 0.1266], ["C", 0.5, 0.8333, 0.1266], ["C", 0.5, 0.3333, 0.1266], ["C", 0.6667, 0.6667, 0.1266], ["C", 0.8333, 0.0, 0.1266], ["C", 0.6667, 0.1667, 0.1266], ["C", 0.8333, 0.5, 0.1266], ["C", 0.0, 0.8333, 0.1266], ["C", 0.0, 0.3333, 0.1266], ["Si", 0.1667, 0.6667, 0.1688], ["Si", 0.3333, 0.0, 0.1688], ["Si", 0.1667, 0.1667, 0.1688], ["Si", 0.3333, 0.5, 0.1688], ["Si", 0.5, 0.8333, 0.1688], ["Si", 0.5, 0.3333, 0.1688], ["Si", 0.6667, 0.6667, 0.1688], ["Si", 0.8333, 0.0, 0.1688], ["Si", 0.6667, 0.1667, 0.1688], ["Si", 0.8333, 0.5, 0.1688], ["Si", 0.0, 0.8333, 0.1688], ["Si", 0.0, 0.3333, 0.1688], ["C", 1.0, 0.5, 0.1827], ["C", 0.1667, 0.8333, 0.1827], ["C", 0.0, 0.0, 0.1827], ["C", 0.1667, 0.3333, 0.1827], ["C", 0.3333, 0.6667, 0.1827], ["C", 0.3333, 0.1667, 0.1827], ["C", 0.5, 0.5, 0.1827], ["C", 0.6667, 0.8333, 0.1827], ["C", 0.5, 1.0, 0.1827], ["C", 0.6667, 0.3333, 0.1827], ["C", 0.8333, 0.6667, 0.1827], ["C", 0.8333, 0.1667, 0.1827], ["Si", 1.0, 0.5, 0.225], ["Si", 0.1667, 0.8333, 0.225], ["Si", 0.0, 0.0, 0.225], ["Si", 0.1667, 0.3333, 0.225], ["Si", 0.3333, 0.6667, 0.225], ["Si", 0.3333, 0.1667, 0.225], ["Si", 0.5, 0.5, 0.225], ["Si", 0.6667, 0.8333, 0.225], ["Si", 0.5, 1.0, 0.225], ["Si", 0.6667, 0.3333, 0.225], ["Si", 0.8333, 0.6667, 0.225], ["Si", 0.8333, 0.1667, 0.225], ["C", 0.1667, 0.6667, 0.2391], ["C", 0.3333, 0.0, 0.2391], ["C", 0.1667, 0.1667, 0.2391], ["C", 0.3333, 0.5, 0.2391], ["C", 0.5, 0.8333, 0.2391], ["C", 0.5, 0.3333, 0.2391], ["C", 0.6667, 0.6667, 0.2391], ["C", 0.8333, 0.0, 0.2391], ["C", 0.6667, 0.1667, 0.2391], ["C", 0.8333, 0.5, 0.2391], ["C", 0.0, 0.8333, 0.2391], ["C", 0.0, 0.3333, 0.2391], ["H", 0.1667, 0.6667, 0.263], ["H", 0.3333, 0.0, 0.263], ["H", 0.1667, 0.1667, 0.263], ["H", 0.3333, 0.5, 0.263], ["H", 0.5, 0.8333, 0.263], ["H", 0.5, 0.3333, 0.263], ["H", 0.6667, 0.6667, 0.263], ["H", 0.8333, 0.0, 0.263], ["H", 0.6667, 0.1667, 0.263], ["H", 0.8333, 0.5, 0.263], ["H", 0.0, 0.8333, 0.263], ["H", 0.0, 0.3333, 0.263], ["Al", 0.8648, 0.7135, 0.9241], ["O", 0.4858, 0.6674, 0.6952], ["O", 0.7645, 0.6241, 0.8561], ["O", 0.059, 0.7927, 0.8126], ["O", 0.4865, 0.62, 0.8059], ["O", 0.1949, 0.5939, 0.805], ["In", 0.3278, 0.9995, 0.6771], ["Al", 0.5524, 0.0202, 0.7963], ["O", 0.0445, 0.8546, 0.9116], ["Al", 0.2225, 0.1701, 0.7831], ["Al", 0.4365, 0.538, 0.7712], ["O", 0.834, 0.1727, 0.7497], ["O", 0.6022, 0.7702, 0.8583], ["In", 0.8481, 0.3571, 0.7736], ["O", 0.3247, 0.9885, 0.9208], ["O", 0.0115, 0.6873, 0.7007], ["O", 0.3633, 0.8978, 0.801], ["Al", 0.6883, 0.4914, 0.7414], ["Al", 0.9051, 0.7562, 0.8333], ["O", 0.8287, 0.1507, 0.9642], ["Al", 0.589, 0.4359, 0.939], ["O", 0.1687, 0.0423, 0.6953], ["Al", 0.6122, 0.6144, 0.8819], ["Al", 0.2351, 0.9085, 0.8258], ["Al", 0.6324, 0.7784, 0.8186], ["In", 0.3859, 0.7255, 0.8812], ["O", 0.6415, 0.1461, 0.9192], ["In", 0.5108, 0.3525, 0.6787], ["O", 0.8647, 0.5612, 0.7565], ["O", 0.9378, 0.5897, 0.9115], ["O", 0.0155, 0.0354, 0.6484], ["Al", 0.0852, 0.5492, 0.836], ["O", 0.178, 0.718, 0.7495], ["O", 0.3235, 0.1405, 0.9633], ["O", 0.8301, 0.0664, 0.9161], ["Al", 0.2024, 0.5757, 0.7328], ["O", 0.1832, 0.341, 0.6485], ["Al", 0.482, 0.1462, 0.9353], ["O", 0.4895, 0.9765, 0.6492], ["O", 0.7741, 0.3407, 0.8719], ["O", 0.2526, 0.0844, 0.8188], ["O", 0.1183, 0.1721, 0.7483], ["O", 0.6504, 0.8463, 0.6486], ["O", 0.4995, 0.0003, 0.964], ["O", 0.4828, 0.4981, 0.6484], ["O", 0.5847, 0.58, 0.7464], ["O", 0.9833, 0.339, 0.9141], ["Al", 0.0048, 0.1892, 0.9374], ["Al", 0.1669, 0.0127, 0.936], ["Al", 0.0419, 0.5173, 0.9273], ["O", 0.2628, 0.8515, 0.8618], ["In", 0.8354, 0.3276, 0.6822], ["O", 0.3191, 0.3499, 0.6937], ["Al", 0.8455, 0.6681, 0.6856], ["O", 0.6402, 0.9375, 0.7043], ["Al", 0.8048, 0.2194, 0.8977], ["O", 0.1906, 0.5379, 0.6946], ["O", 0.4631, 0.2875, 0.9177], ["O", 0.7447, 0.8807, 0.7505], ["O", 0.0118, 0.5085, 0.9645], ["O", 0.3615, 0.6405, 0.7554], ["O", 0.7949, 0.7828, 0.8055], ["O", 0.7023, 0.5064, 0.702], ["O", 0.837, 0.6694, 0.6476], ["Al", 0.7843, 0.253, 0.8389], ["O", 0.1374, 0.1548, 0.9157], ["O", 0.1835, 0.834, 0.9639], ["Al", 0.8921, 0.908, 0.7764], ["O", 0.2068, 0.6869, 0.9136], ["O", 0.6406, 0.9272, 0.8022], ["O", 0.3503, 0.6862, 0.963], ["O", 0.4831, 0.169, 0.7038], ["Al", 0.4839, 0.1522, 0.7427], ["O", 0.0164, 0.5229, 0.6495], ["Al", 0.4889, 0.8243, 0.6756], ["O", 0.6611, 0.3338, 0.6489], ["Al", 0.0954, 0.0832, 0.8347], ["O", 0.9667, 0.9275, 0.8534], ["O", 0.8025, 0.1282, 0.8616], ["O", 0.0264, 0.0649, 0.7972], ["In", 0.3116, 0.317, 0.8932], ["O", 0.3234, 0.3619, 0.7866], ["O", 0.0036, 0.1769, 0.6974], ["Al", 0.1612, 0.1929, 0.6756], ["O", 0.3055, 0.099, 0.756], ["O", 0.8201, 0.6623, 0.9615], ["O", 0.9309, 0.3926, 0.8186], ["O", 0.3244, 0.8144, 0.6922], ["O", 0.1681, 0.8183, 0.6484], ["O", 0.3434, 0.6625, 0.6479], ["Al", 0.6834, 0.0051, 0.7418], ["O", 0.7475, 0.7708, 0.9065], ["Al", 0.3293, 0.8389, 0.9406], ["Al", 0.5031, 0.6918, 0.9413], ["In", 0.8317, 0.9915, 0.6766], ["O", 0.3301, 0.1702, 0.6484], ["O", 0.1697, 0.2513, 0.8517], ["O", 0.8268, 0.1619, 0.6489], ["In", 0.3171, 0.4505, 0.8313], ["O", 0.4664, 0.4546, 0.8622], ["O", 0.6627, 0.1963, 0.8088], ["O", 0.5403, 0.0282, 0.7558], ["Al", 0.6394, 0.7412, 0.7202], ["O", 0.7994, 0.7948, 0.6985], ["O", 0.0153, 0.0069, 0.9612], ["O", 0.6362, 0.3281, 0.962], ["O", 0.4529, 0.5881, 0.9076], ["O", 0.6518, 0.8426, 0.9627], ["O", 0.0039, 0.6244, 0.8596], ["Al", 0.0165, 0.7136, 0.7413], ["O", 0.6914, 0.5277, 0.9076], ["O", 0.5134, 0.5267, 0.9613], ["O", 0.0576, 0.4157, 0.7471], ["O", 0.1405, 0.3186, 0.9625], ["O", 0.6249, 0.3187, 0.7555], ["O", 0.4994, 0.8487, 0.9203], ["Al", 0.8203, 0.5197, 0.879], ["Al", 0.1463, 0.0382, 0.733], ["Al", 0.3354, 0.5109, 0.6752], ["O", 0.2236, 0.5439, 0.8591], ["Al", 0.1172, 0.7607, 0.8896], ["O", 0.0073, 0.8731, 0.7498], ["Al", 0.6668, 0.0122, 0.9407], ["Al", 0.1509, 0.6702, 0.6754], ["In", 0.8113, 0.9461, 0.8788], ["Al", 0.2888, 0.7298, 0.7809], ["Al", 0.0115, 0.2416, 0.7345]]}, "structure_after_r2scan": {"lattice_angstrom": [[9.228, 5.328, 0.0], [-9.228, 5.328, 0.0], [0.0, 0.0, 44.758]], "sites_fractional": [["Si", 0.0033, 0.5027, 0.6122], ["Si", 0.1671, 0.83, 0.6125], ["Si", 0.0046, 0.0046, 0.6123], ["Si", 0.1702, 0.3346, 0.6124], ["Si", 0.3356, 0.6653, 0.6113], ["Si", 0.3339, 0.1675, 0.6118], ["Si", 0.4996, 0.5006, 0.6125], ["Si", 0.6645, 0.833, 0.6124], ["Si", 0.5007, 0.9957, 0.613], ["Si", 0.6663, 0.3323, 0.6114], ["Si", 0.8349, 0.6664, 0.6123], ["Si", 0.8329, 0.166, 0.6126], ["C", 0.1686, 0.666, 0.5979], ["C", 0.3343, 0.9995, 0.5992], ["C", 0.1691, 0.1685, 0.5977], ["C", 0.3342, 0.4999, 0.5976], ["C", 0.4999, 0.8319, 0.5975], ["C", 0.5008, 0.3341, 0.5984], ["C", 0.6675, 0.6671, 0.5989], ["C", 0.834, 0.9995, 0.599], ["C", 0.6662, 0.1649, 0.5986], ["C", 0.8348, 0.4991, 0.5983], ["C", 0.0022, 0.8349, 0.599], ["C", 0.0009, 0.3336, 0.5993], ["Si", 0.1668, 0.6662, 0.5559], ["Si", 0.3334, 0.9998, 0.5564], ["Si", 0.1671, 0.167, 0.5559], ["Si", 0.3335, 0.4999, 0.5558], ["Si", 0.4999, 0.833, 0.5558], ["Si", 0.5001, 0.3336, 0.556], ["Si", 0.6666, 0.6668, 0.5564], ["Si", 0.8333, 0.9998, 0.5563], ["Si", 0.6664, 0.166, 0.5562], ["Si", 0.8336, 0.4996, 0.5561], ["Si", 0.0005, 0.8339, 0.5564], ["Si", 0.0001, 0.3334, 0.5564], ["C", 0.1667, 0.5, 0.5421], ["C", 0.3333, 0.8333, 0.5421], ["C", 0.1667, 1.0, 0.5421], ["C", 0.3333, 0.3333, 0.5421], ["C", 0.5, 0.6667, 0.5421], ["C", 0.5, 0.1667, 0.5421], ["C", 0.6667, 0.5, 0.5421], ["C", 0.8333, 0.8333, 0.5421], ["C", 0.6667, 1.0, 0.5421], ["C", 0.8333, 0.3333, 0.5421], ["C", 0.0, 0.6667, 0.5421], ["C", 0.0, 0.1667, 0.5421], ["Si", 0.1667, 0.5, 0.4998], ["Si", 0.3333, 0.8333, 0.4998], ["Si", 0.1667, 1.0, 0.4998], ["Si", 0.3333, 0.3333, 0.4998], ["Si", 0.5, 0.6667, 0.4998], ["Si", 0.5, 0.1667, 0.4998], ["Si", 0.6667, 0.5, 0.4998], ["Si", 0.8333, 0.8333, 0.4998], ["Si", 0.6667, 1.0, 0.4998], ["Si", 0.8333, 0.3333, 0.4998], ["Si", 0.0, 0.6667, 0.4998], ["Si", 0.0, 0.1667, 0.4998], ["C", 0.1667, 0.6667, 0.4857], ["C", 0.3333, 0.0, 0.4857], ["C", 0.1667, 0.1667, 0.4857], ["C", 0.3333, 0.5, 0.4857], ["C", 0.5, 0.8333, 0.4857], ["C", 0.5, 0.3333, 0.4857], ["C", 0.6667, 0.6667, 0.4857], ["C", 0.8333, 0.0, 0.4857], ["C", 0.6667, 0.1667, 0.4857], ["C", 0.8333, 0.5, 0.4857], ["C", 0.0, 0.8333, 0.4857], ["C", 0.0, 0.3333, 0.4857], ["Si", 0.1667, 0.6667, 0.4435], ["Si", 0.3333, 0.0, 0.4435], ["Si", 0.1667, 0.1667, 0.4435], ["Si", 0.3333, 0.5, 0.4435], ["Si", 0.5, 0.8333, 0.4435], ["Si", 0.5, 0.3333, 0.4435], ["Si", 0.6667, 0.6667, 0.4435], ["Si", 0.8333, 0.0, 0.4435], ["Si", 0.6667, 0.1667, 0.4435], ["Si", 0.8333, 0.5, 0.4435], ["Si", 0.0, 0.8333, 0.4435], ["Si", 0.0, 0.3333, 0.4435], ["C", 1.0, 0.5, 0.4296], ["C", 0.1667, 0.8333, 0.4296], ["C", 0.0, 0.0, 0.4296], ["C", 0.1667, 0.3333, 0.4296], ["C", 0.3333, 0.6667, 0.4296], ["C", 0.3333, 0.1667, 0.4296], ["C", 0.5, 0.5, 0.4296], ["C", 0.6667, 0.8333, 0.4296], ["C", 0.5, 1.0, 0.4296], ["C", 0.6667, 0.3333, 0.4296], ["C", 0.8333, 0.6667, 0.4296], ["C", 0.8333, 0.1667, 0.4296], ["Si", 1.0, 0.5, 0.3873], ["Si", 0.1667, 0.8333, 0.3873], ["Si", 0.0, 0.0, 0.3873], ["Si", 0.1667, 0.3333, 0.3873], ["Si", 0.3333, 0.6667, 0.3873], ["Si", 0.3333, 0.1667, 0.3873], ["Si", 0.5, 0.5, 0.3873], ["Si", 0.6667, 0.8333, 0.3873], ["Si", 0.5, 1.0, 0.3873], ["Si", 0.6667, 0.3333, 0.3873], ["Si", 0.8333, 0.6667, 0.3873], ["Si", 0.8333, 0.1667, 0.3873], ["C", 0.1667, 0.6667, 0.3732], ["C", 0.3333, 0.0, 0.3732], ["C", 0.1667, 0.1667, 0.3732], ["C", 0.3333, 0.5, 0.3732], ["C", 0.5, 0.8333, 0.3732], ["C", 0.5, 0.3333, 0.3732], ["C", 0.6667, 0.6667, 0.3732], ["C", 0.8333, 0.0, 0.3732], ["C", 0.6667, 0.1667, 0.3732], ["C", 0.8333, 0.5, 0.3732], ["C", 0.0, 0.8333, 0.3732], ["C", 0.0, 0.3333, 0.3732], ["H", 0.1667, 0.6667, 0.3493], ["H", 0.3333, 0.0, 0.3493], ["H", 0.1667, 0.1667, 0.3493], ["H", 0.3333, 0.5, 0.3493], ["H", 0.5, 0.8333, 0.3493], ["H", 0.5, 0.3333, 0.3493], ["H", 0.6667, 0.6667, 0.3493], ["H", 0.8333, 0.0, 0.3493], ["H", 0.6667, 0.1667, 0.3493], ["H", 0.8333, 0.5, 0.3493], ["H", 0.0, 0.8333, 0.3493], ["H", 0.0, 0.3333, 0.3493], ["Si", 0.0008, 0.5, 0.0001], ["Si", 0.1679, 0.8319, 0.0006], ["Si", 0.0021, 0.0003, 0.9985], ["Si", 0.1603, 0.3293, 0.9985], ["Si", 0.3322, 0.6681, 0.0006], ["Si", 0.3283, 0.1618, 0.9997], ["Si", 0.4991, 0.5032, 0.9996], ["Si", 0.6661, 0.836, 0.0002], ["Si", 0.4979, 0.0006, 0.0016], ["Si", 0.661, 0.3331, 0.9986], ["Si", 0.8326, 0.6679, 0.9983], ["Si", 0.8329, 0.1659, 0.0004], ["C", 0.1664, 0.6658, 0.0148], ["C", 0.3325, 0.9994, 0.0152], ["C", 0.1651, 0.1659, 0.0139], ["C", 0.3302, 0.4987, 0.0126], ["C", 0.4994, 0.8343, 0.0148], ["C", 0.4957, 0.3337, 0.0131], ["C", 0.6658, 0.6682, 0.0135], ["C", 0.8341, 0.9988, 0.0137], ["C", 0.6655, 0.1685, 0.0134], ["C", 0.8302, 0.499, 0.0126], ["C", 0.9996, 0.8325, 0.0131], ["C", 0.9973, 0.332, 0.0144], ["Si", 0.167, 0.6668, 0.0564], ["Si", 0.3332, 0.0, 0.0566], ["Si", 0.1664, 0.1666, 0.0558], ["Si", 0.3326, 0.4994, 0.0556], ["Si", 0.5, 0.8336, 0.0565], ["Si", 0.4991, 0.3336, 0.0557], ["Si", 0.6669, 0.6673, 0.0558], ["Si", 0.8341, 0.9997, 0.0559], ["Si", 0.6669, 0.1678, 0.0559], ["Si", 0.8326, 0.4997, 0.0554], ["Si", 1.0, 0.8334, 0.0556], ["Si", 0.9997, 0.3331, 0.0561], ["C", 0.1667, 0.5, 0.0702], ["C", 0.3333, 0.8333, 0.0702], ["C", 0.1667, 1.0, 0.0702], ["C", 0.3333, 0.3333, 0.0702], ["C", 0.5, 0.6667, 0.0702], ["C", 0.5, 0.1667, 0.0702], ["C", 0.6667, 0.5, 0.0702], ["C", 0.8333, 0.8333, 0.0702], ["C", 0.6667, 1.0, 0.0702], ["C", 0.8333, 0.3333, 0.0702], ["C", 0.0, 0.6667, 0.0702], ["C", 0.0, 0.1667, 0.0702], ["Si", 0.1667, 0.5, 0.1125], ["Si", 0.3333, 0.8333, 0.1125], ["Si", 0.1667, 1.0, 0.1125], ["Si", 0.3333, 0.3333, 0.1125], ["Si", 0.5, 0.6667, 0.1125], ["Si", 0.5, 0.1667, 0.1125], ["Si", 0.6667, 0.5, 0.1125], ["Si", 0.8333, 0.8333, 0.1125], ["Si", 0.6667, 1.0, 0.1125], ["Si", 0.8333, 0.3333, 0.1125], ["Si", 0.0, 0.6667, 0.1125], ["Si", 0.0, 0.1667, 0.1125], ["C", 0.1667, 0.6667, 0.1266], ["C", 0.3333, 0.0, 0.1266], ["C", 0.1667, 0.1667, 0.1266], ["C", 0.3333, 0.5, 0.1266], ["C", 0.5, 0.8333, 0.1266], ["C", 0.5, 0.3333, 0.1266], ["C", 0.6667, 0.6667, 0.1266], ["C", 0.8333, 0.0, 0.1266], ["C", 0.6667, 0.1667, 0.1266], ["C", 0.8333, 0.5, 0.1266], ["C", 0.0, 0.8333, 0.1266], ["C", 0.0, 0.3333, 0.1266], ["Si", 0.1667, 0.6667, 0.1688], ["Si", 0.3333, 0.0, 0.1688], ["Si", 0.1667, 0.1667, 0.1688], ["Si", 0.3333, 0.5, 0.1688], ["Si", 0.5, 0.8333, 0.1688], ["Si", 0.5, 0.3333, 0.1688], ["Si", 0.6667, 0.6667, 0.1688], ["Si", 0.8333, 0.0, 0.1688], ["Si", 0.6667, 0.1667, 0.1688], ["Si", 0.8333, 0.5, 0.1688], ["Si", 0.0, 0.8333, 0.1688], ["Si", 0.0, 0.3333, 0.1688], ["C", 1.0, 0.5, 0.1827], ["C", 0.1667, 0.8333, 0.1827], ["C", 0.0, 0.0, 0.1827], ["C", 0.1667, 0.3333, 0.1827], ["C", 0.3333, 0.6667, 0.1827], ["C", 0.3333, 0.1667, 0.1827], ["C", 0.5, 0.5, 0.1827], ["C", 0.6667, 0.8333, 0.1827], ["C", 0.5, 1.0, 0.1827], ["C", 0.6667, 0.3333, 0.1827], ["C", 0.8333, 0.6667, 0.1827], ["C", 0.8333, 0.1667, 0.1827], ["Si", 1.0, 0.5, 0.225], ["Si", 0.1667, 0.8333, 0.225], ["Si", 0.0, 0.0, 0.225], ["Si", 0.1667, 0.3333, 0.225], ["Si", 0.3333, 0.6667, 0.225], ["Si", 0.3333, 0.1667, 0.225], ["Si", 0.5, 0.5, 0.225], ["Si", 0.6667, 0.8333, 0.225], ["Si", 0.5, 1.0, 0.225], ["Si", 0.6667, 0.3333, 0.225], ["Si", 0.8333, 0.6667, 0.225], ["Si", 0.8333, 0.1667, 0.225], ["C", 0.1667, 0.6667, 0.2391], ["C", 0.3333, 0.0, 0.2391], ["C", 0.1667, 0.1667, 0.2391], ["C", 0.3333, 0.5, 0.2391], ["C", 0.5, 0.8333, 0.2391], ["C", 0.5, 0.3333, 0.2391], ["C", 0.6667, 0.6667, 0.2391], ["C", 0.8333, 0.0, 0.2391], ["C", 0.6667, 0.1667, 0.2391], ["C", 0.8333, 0.5, 0.2391], ["C", 0.0, 0.8333, 0.2391], ["C", 0.0, 0.3333, 0.2391], ["H", 0.1667, 0.6667, 0.263], ["H", 0.3333, 0.0, 0.263], ["H", 0.1667, 0.1667, 0.263], ["H", 0.3333, 0.5, 0.263], ["H", 0.5, 0.8333, 0.263], ["H", 0.5, 0.3333, 0.263], ["H", 0.6667, 0.6667, 0.263], ["H", 0.8333, 0.0, 0.263], ["H", 0.6667, 0.1667, 0.263], ["H", 0.8333, 0.5, 0.263], ["H", 0.0, 0.8333, 0.263], ["H", 0.0, 0.3333, 0.263], ["Al", 0.8665, 0.7094, 0.925], ["O", 0.4885, 0.6612, 0.6951], ["O", 0.7557, 0.6094, 0.8555], ["O", 0.0773, 0.7487, 0.814], ["O", 0.4992, 0.6107, 0.805], ["O", 0.2091, 0.5759, 0.8049], ["In", 0.3343, 0.9964, 0.676], ["Al", 0.57, 0.008, 0.7967], ["O", 0.0463, 0.851, 0.9133], ["Al", 0.228, 0.1612, 0.7823], ["Al", 0.4471, 0.5236, 0.7708], ["O", 0.8393, 0.165, 0.7481], ["O", 0.6118, 0.7684, 0.8579], ["In", 0.8543, 0.3475, 0.7742], ["O", 0.3228, 0.9842, 0.9208], ["O", 0.0224, 0.68, 0.701], ["O", 0.3798, 0.8832, 0.8022], ["Al", 0.6999, 0.4784, 0.7405], ["Al", 0.9171, 0.7338, 0.8354], ["O", 0.8268, 0.1467, 0.9642], ["Al", 0.5766, 0.4284, 0.9385], ["O", 0.174, 0.0361, 0.695], ["Al", 0.6112, 0.6127, 0.8814], ["Al", 0.249, 0.8995, 0.8251], ["Al", 0.6477, 0.7645, 0.8186], ["In", 0.3858, 0.7195, 0.882], ["O", 0.6429, 0.1442, 0.9191], ["In", 0.5109, 0.3474, 0.6784], ["O", 0.8742, 0.5522, 0.7562], ["O", 0.9249, 0.5767, 0.9137], ["O", 0.0182, 0.0318, 0.6487], ["Al", 0.0902, 0.5802, 0.8331], ["O", 0.1873, 0.7053, 0.7507], ["O", 0.3218, 0.1378, 0.9636], ["O", 0.8288, 0.0608, 0.916], ["Al", 0.2104, 0.5646, 0.7327], ["O", 0.1864, 0.3393, 0.6489], ["Al", 0.4821, 0.1423, 0.9349], ["O", 0.4951, 0.9763, 0.6495], ["O", 0.7776, 0.338, 0.8723], ["O", 0.2513, 0.0646, 0.8172], ["O", 0.1226, 0.1594, 0.7478], ["O", 0.6524, 0.8429, 0.6489], ["O", 0.4984, 0.9997, 0.9641], ["O", 0.4853, 0.4955, 0.649], ["O", 0.5926, 0.5635, 0.7444], ["O", 0.983, 0.3346, 0.915], ["Al", 0.0039, 0.1846, 0.9379], ["Al", 0.1668, 0.0108, 0.937], ["Al", 0.0385, 0.5136, 0.9274], ["O", 0.2701, 0.8533, 0.8622], ["In", 0.8375, 0.3398, 0.6729], ["O", 0.322, 0.3447, 0.6943], ["Al", 0.8587, 0.6631, 0.6853], ["O", 0.6483, 0.9327, 0.7038], ["Al", 0.8078, 0.2155, 0.8977], ["O", 0.1935, 0.5312, 0.6944], ["O", 0.4547, 0.2787, 0.9171], ["O", 0.7476, 0.866, 0.7502], ["O", 0.0152, 0.5069, 0.9649], ["O", 0.3712, 0.6264, 0.7549], ["O", 0.8131, 0.7681, 0.8056], ["O", 0.726, 0.4846, 0.7005], ["O", 0.8398, 0.6617, 0.6479], ["Al", 0.7985, 0.2588, 0.8392], ["O", 0.1351, 0.1493, 0.9155], ["O", 0.1844, 0.8353, 0.9646], ["Al", 0.896, 0.895, 0.7761], ["O", 0.2028, 0.6855, 0.9143], ["O", 0.6614, 0.9175, 0.8021], ["O", 0.3491, 0.6858, 0.9636], ["O", 0.4938, 0.1657, 0.7034], ["Al", 0.492, 0.1408, 0.7424], ["O", 0.0138, 0.5155, 0.6499], ["Al", 0.4954, 0.821, 0.6753], ["O", 0.6623, 0.3288, 0.6485], ["Al", 0.0986, 0.0714, 0.8335], ["O", 0.9798, 0.9135, 0.8529], ["O", 0.8167, 0.1315, 0.8615], ["O", 0.0291, 0.0534, 0.7965], ["In", 0.3052, 0.3038, 0.8908], ["O", 0.3278, 0.351, 0.7863], ["O", 0.0065, 0.1708, 0.6969], ["Al", 0.1664, 0.187, 0.6746], ["O", 0.3137, 0.0899, 0.7555], ["O", 0.8213, 0.6666, 0.9624], ["O", 0.9335, 0.411, 0.8188], ["O", 0.3344, 0.814, 0.6931], ["O", 0.1723, 0.8136, 0.6489], ["O", 0.3391, 0.66, 0.6486], ["Al", 0.691, 0.9944, 0.7413], ["O", 0.7579, 0.7691, 0.9054], ["Al", 0.3275, 0.8359, 0.9413], ["Al", 0.5007, 0.6905, 0.9422], ["In", 0.8359, 0.982, 0.6761], ["O", 0.3306, 0.17, 0.649], ["O", 0.1711, 0.2416, 0.8494], ["O", 0.8287, 0.164, 0.6498], ["In", 0.3035, 0.4548, 0.83], ["O", 0.4525, 0.4581, 0.8619], ["O", 0.6797, 0.1861, 0.8086], ["O", 0.5486, 0.0166, 0.7561], ["Al", 0.6417, 0.7283, 0.7198], ["O", 0.8023, 0.7797, 0.6989], ["O", 0.0155, 0.0078, 0.9618], ["O", 0.6292, 0.3251, 0.9619], ["O", 0.4586, 0.5931, 0.9082], ["O", 0.6503, 0.8404, 0.963], ["O", 0.9984, 0.6371, 0.862], ["Al", 0.0278, 0.704, 0.7417], ["O", 0.6805, 0.52, 0.9075], ["O", 0.5103, 0.5239, 0.9618], ["O", 0.0641, 0.4051, 0.7469], ["O", 0.1391, 0.3135, 0.9629], ["O", 0.6342, 0.3071, 0.7553], ["O", 0.4967, 0.847, 0.9208], ["Al", 0.8129, 0.5134, 0.8806], ["Al", 0.1538, 0.0276, 0.7326], ["Al", 0.3376, 0.5042, 0.6743], ["O", 0.2141, 0.5535, 0.8593], ["Al", 0.1271, 0.7719, 0.8903], ["O", 0.0177, 0.8629, 0.7504], ["Al", 0.6662, 0.0089, 0.9405], ["Al", 0.1677, 0.6703, 0.6747], ["In", 0.8236, 0.9449, 0.8782], ["Al", 0.3035, 0.7162, 0.7809], ["Al", 0.0187, 0.2316, 0.7341]]}, "definitions": "The barrier for holes is the channel's valence edge less the insulator's, and that for electrons is the insulator's conduction edge less the channel's. By our own rule, the glass's valence edge passes over one filled level for every 20 anions, which in oxides usually puts it 0.2 to 0.7 eV under the highest, and with nitrogen can put it further. Its conduction edge passes over up to as many empty levels that are spread over fewer than ten atoms.", "run_times": ["r²SCAN and HSE06 on the channel's crystal (8 atoms): 8 s on 16 vCPUs (Intel Xeon).", "melt, quench and vibrations of the glass with PET-MAD, 6 runs (125 atoms): 2,620 to 3,454 s each on 4 vCPUs (AMD EPYC).", "r²SCAN relaxation of the glass in the DFT code, 6 runs (125 atoms): 129 to 639 s each on 16 vCPUs (AMD EPYC, Intel Xeon).", "levels of the glass in the DFT code, once with HSE06 and twice with dielectric-dependent PBE0, 6 runs (125 atoms): 150 to 293 s each on 16 vCPUs (AMD EPYC, Intel Xeon).", "melt and quench of the insulator on the channel with PET-MAD, 10 runs (295 atoms): 730 to 3,241 s each on 16 vCPUs (AMD EPYC, Intel Xeon).", "r²SCAN relaxation of the stack in the DFT code, 10 runs (391 atoms): 128 to 475 s each on 16 vCPUs (AMD EPYC, Intel Xeon)."]}